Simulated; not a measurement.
{"formula": "Ag2TeSe4", "space_group": "Pbam", "property": "orbital make-up of the electronic states", "method": {"name": "r²SCAN+rVV10, with Löwdin's projections of the states", "program": "our DFT code", "known_error": "In our tests on 61 crystals, our DFT code and VASP agreed within 0.05 eV on a centre and 1 point on a share nine times in ten, but another choice of orbitals often changes a share by 10 to 60% of itself, and typically moves a centre by 0.1 eV, or by 0.3 for an early metal's d and 0.7 for a metal's p."}, "notes": ["Our DFT code projects the states on free atoms' orbitals, made orthogonal by Löwdin's method, and our own script averages over energy, so counts and shares are approximate.", "A shell's centre is the mean energy of the middle 80% of its filled states, over all its element's atoms, and its marks are the means around their 10% and 90% points. Its count includes its share of the bonds, so a formally empty shell has one too.", "Energies are from the Fermi level, and states are counted down to −12 eV, or −17 for Te 5s, Te 5p and Se 4p. A shell may have gaps between its marks, so its centre is a mean and needn't be a level. Weight in a distant band can pull a mark far out, and the centre too.", "Densities of states are of both spins, and are converged to about 5%, except beside narrow peaks and in dips. Those at the Fermi level are averaged over about 0.1 eV, so beside a steep edge they take in its tail.", "The rest of the states lies in shells that aren't named, such as most elements' outer s, or in no orbital, as between the atoms. Most metals' empty p shells aren't projected on, so their neighbours' counts and shares take in part of that weight.", "These states are calculated without spin–orbit coupling, which would split Se 4p and Te 5p."], "values": {"filled_shells": {"Ag 4d": {"electrons_per_atom": 9.8, "centre_eV": -4.13, "lower_mark_eV": -5.2, "upper_mark_eV": -2.6}, "Te 5s": {"electrons_per_atom": 2.0, "centre_eV": -11.72, "lower_mark_eV": -14.3, "upper_mark_eV": -5.0}, "Te 5p": {"electrons_per_atom": 3.4, "centre_eV": -4.26, "lower_mark_eV": null, "upper_mark_eV": -1.1}, "Se 4p": {"electrons_per_atom": 4.4, "centre_eV": -3.38, "lower_mark_eV": -6.2, "upper_mark_eV": -0.8}}, "states_at_the_fermi_level_per_eV_per_atom": 0.5, "mean_states_per_eV_per_atom_in_ranges_from_the_fermi_level": {"−1.5 to 0 eV": 0.5, "−0.3 to 0 eV": 0.43, "0 to 0.3 eV": 0.35, "0 to 1.5 eV": 0.35}, "shares_at_the_fermi_level_percent": {"Se 4p": 65, "Te 5p": 17, "Ag 4d": 11, "Te 5s": 2, "the rest": 5}, "states_at_the_fermi_level_per_eV_per_atom_of_its_element": {"Ag 4d": 0.2, "Te 5s": 0.053, "Te 5p": 0.6, "Se 4p": 0.57}}, "structure": {"cell": {"a": 5.932, "b": 14.617, "c": 3.969}, "sites": [["Ag", "4g", 0.0611, 0.2723, 0], ["Te", "2b", 0, 0, 0.5], ["Se", "4g", 0.1432, 0.5531, 0], ["Se", "4h", 0.1504, 0.8239, 0.5]], "relaxed_in": "r²SCAN+rVV10", "starting_structure": "a calculated one from the Alexandria database"}, "ground_state": {"method": "r²SCAN+rVV10", "program": "our DFT code", "energy_above_hull_meV_per_atom": 89, "magnetic_order": "none"}, "notes_on_the_results": {"notes": ["Part of Te 5p lies far down, among the s bands, which pull its lower mark down to −8.7 eV, so that isn't given as a value.", "Within 1.5 eV of the Fermi level the density of states, per eV and atom and averaged over about 0.1 eV, is highest (0.67) at +1.45 eV. Within 1.5 eV of the Fermi level it is lowest (0.24) at +0.65 eV."]}, "run_times": {"this_property": ["Our DFT code, r²SCAN+rVV10 single point with density of states (14 atoms, 162 k-points, 935-point k-mesh for the density of states): 63 s on 16 vCPUs (Intel Xeon)."]}}